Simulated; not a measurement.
{"formula": "SrTi2Pt2", "space_group": "I4/mmm", "property": "relaxed structure and formation energy", "method": {"name": "r²SCAN", "program": "dft", "known_error": "On alloys and other crystals with few anions or none in our tests, it missed measured formation enthalpies by 0.05 eV per atom and volumes by 1.5% on average. Its competing phases and elements may have used any of our builds. Put on one zero, their energies agreed within 0.13 meV per atom in nine of ten, but about one magnetic run in fifty ended in another state."}, "notes": ["A learned potential took the relaxation's first steps, and DFT finished it. No distortion of lower symmetry was looked for, except any that an order of spins or orbitals brings, so the crystal may be unstable against one.", "The values with spin–orbit coupling rest on a further run, with no atom moved. All the others leave it out.", "The hull is built from a list of measured and predicted phases of these elements, in the same method. Most of those were relaxed by a learned potential and then loosely by DFT, which in a few left the potential's cell as it was.", "In our tests the cohesive energies of 22 transition metals missed by 0.4 eV per atom on average, and a compound carries its elements' errors in proportion.", "The states at the Fermi level are averaged over about 0.1 eV.", "Our list of phases has no other structure of this formula, so none was compared."], "structure": {"cell": {"a": 4.428, "c": 10.671}, "sites": [["Sr", "2a", 0, 0, 0], ["Ti", "4d", 0, 0.5, 0.25], ["Pt", "4e", 0, 0, 0.3719]], "relaxed_in": "r²SCAN", "before_relaxation": {"source": "a calculated one from the Alexandria database", "space_group": "I4/mmm", "cell": {"a": 4.444, "c": 10.759}, "sites": [["Sr", "2a", 0, 0, 0], ["Ti", "4d", 0, 0.5, 0.25], ["Pt", "4e", 0, 0, 0.3716]]}}, "values": {"formation_energy_eV_per_atom": -0.84, "energy_above_hull_meV_per_atom": 25, "cohesive_energy_eV_per_atom": 5.35, "band_gap_eV": 0.0, "states_at_fermi_level_per_eV_per_atom": 0.63, "unenhanced_sommerfeld_coefficient_mJ_per_K2_per_mol_of_atoms": 1.48, "density_g_per_cm3": 9.1, "volume_Å3_per_atom": 20.93, "magnetic_order": "none", "formation_energy_with_spin_orbit_eV_per_atom": -0.841, "band_gap_with_spin_orbit_eV": 0.0, "states_at_fermi_level_with_spin_orbit_per_eV_per_atom": 0.65, "dimensions_of_bonding": 3, "is_polar": false, "nearest_neighbours_Å": {"Ti–Pt": 2.57, "Sr–Pt": 3.42}, "neighbours": {"Sr": "8 Pt at 3.42 Å and 8 Ti at 3.47 Å", "Ti": "4 Pt at 2.57 Å, 4 Ti at 3.13 Å and 4 Sr at 3.47 Å [distorted cuboctahedron]", "Pt": "4 Ti at 2.57 Å, 1 Pt at 2.73 Å and 4 Sr at 3.42 Å"}, "lowest_mixture_of_other_formulas": [{"formula": "Ti5Pt3", "space_group": "P-4m2", "share_of_atoms": 0.533, "formation_energy_eV_per_atom": -0.866, "structure_is_by_analogy": true}, {"formula": "Sr3Pt2", "space_group": "R-3", "share_of_atoms": 0.333, "formation_energy_eV_per_atom": -0.808, "structure_is_from": "the Materials Project"}, {"formula": "TiPt", "space_group": "P2_1/m", "share_of_atoms": 0.133, "formation_energy_eV_per_atom": -1.005, "structure_is_by_analogy": true}], "energy_above_that_mixture_meV_per_atom": 25}, "notes_on_the_results": {"notes": ["The formation energy is relative to fcc Sr (ferromagnetic in r²SCAN, unlike the real metal; the moments lower that metal by about 8 meV per Sr atom), ω-Ti (lower in r²SCAN than its usual form) and fcc Pt.", "No lower state came from starting with parallel or opposed spins."]}, "run_times": {"relaxation_and_ground_state": ["The learned potential PET-MAD, first guess at the structure, which DFT may not use (5 atoms): 14 s on 4 vCPUs (Intel Xeon).", "r²SCAN single point, 11 runs: from 7 s (5 atoms, 288 k-points, light settings) to 23 s (10 atoms, 144 k-points, spin-polarised, light settings) on 4 vCPUs (AMD EPYC), summing to 2.5 min.", "r²SCAN relaxation (5 atoms, 400 k-points, 6 steps): 15 s on 4 vCPUs (AMD EPYC).", "r²SCAN single point with band energies (5 atoms, 512 k-points, bands at 184 k-points): 16 s on 4 vCPUs (AMD EPYC).", "r²SCAN single point with density of states (5 atoms, 243 k-points, 1,944-point k-mesh for the density of states): 12 s on 4 vCPUs (AMD EPYC).", "r²SCAN+SOC single point with density of states (5 atoms, 243 k-points, 1,944-point k-mesh for the density of states): 16 s on 16 vCPUs (AMD EPYC).", "Together these used 18 vCPU-minutes."]}}